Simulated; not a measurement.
{"formula": "MgSe", "space_group": "F-43m", "property": "band gap's change with temperature", "method": {"name": "the non-adiabatic theory of Allen, Heine and Cardona, with r²SCAN's electrons and harmonic phonons from displaced atoms in a supercell, and a learned potential's thermal expansion", "program": "VASP 6.6.1, with our DFT code for the Born charges, the electronic permittivity and the expansion's effect on the gap; UPET 0.3.1 for the learned potentials; phonopy 4.13.0 to test the phonons; and our own scripts for the force constants, the longest polar waves, Fröhlich's estimate and the expansion", "known_error": "In our tests on tetrahedral group IV, III–V and II–VI semiconductors, 12 slopes near 300 K were typically 12% off measurement, mostly too gentle, and 15 zero-point shifts 40% off (most against the values in Miglio et al., arXiv:2011.12765), mostly too large in size, but other crystals may err far more: in LiH the method missed nearly all of the gap's measured fall from 0 to 300 K."}, "notes": ["Each shift, and each change of the cell, is from the static crystal, whose atoms are at rest. A band edge's shift is positive upward in energy. The edges' wave vectors are the ground state's, and a real or warm crystal may order its valleys otherwise. Excitons, spin–orbit coupling and the phonons' anharmonicity are left out.", "The thermal expansion is by the quasi-harmonic approximation to first order, in the learned potential PET-OMAD, on a structure that the potential relaxed and DFT didn't. Its strains are put on the cell that is given, and DFT gives their effect on the gap.", "Such potentials' expansions are typically 10 to 20% off measurement, and sometimes far more.", "The phonons were calculated in one supercell, of 54 atoms and with one wave vector for its electrons, and interpolated to a mesh of 28×28×28, with a correction for longer polar waves.", "A broadening of the levels by 20 meV leaves the polar phonons' part of the slope unsure by about 20%, and usually too steep.", "The interpolation has the atoms' dipoles but not their quadrupoles, which overstates the piezoelectric coupling to sound, and can steepen the gap's fall by a few hundredths of a meV/K.", "The vibrations are calculated without rVV10, in the cell that was relaxed with it.", "Fröhlich's binding, αħω, is what the field of the polar phonons alone would give a carrier at its band edge, and is only for comparison. Its mass is the square of the mean of √m over directions and over the edge's bands, a polar phonon's energy from the edge.", "The gap at 300 K is the ground state's gap plus the shift, so it has that gap's error.", "The remaining notes are on the crystal's structure and ground state.", "The gap in r²SCAN+rVV10 is typically 20 to 30% too narrow, by our tests."], "values": {"slope_at_300_K_meV_per_K": -1.0, "zero_point_shift_meV": -195, "shift_at_300_K_meV": -404, "change_from_0_to_300_K_meV": -209, "band_gap_at_300_K_in_r²SCAN+rVV10_eV": 2.91, "by_vibrations_at_a_fixed_lattice": {"slope_at_300_K_meV_per_K": -0.93, "zero_point_shift_meV": -169, "shift_at_300_K_meV": -370}, "by_thermal_expansion": {"slope_at_300_K_meV_per_K": -0.08, "zero_point_shift_meV": -26, "shift_at_300_K_meV": -34}, "valence_edge_at_a_fixed_lattice": {"at": "Γ", "slope_at_300_K_meV_per_K": 0.56, "zero_point_shift_meV": 112, "shift_at_300_K_meV": 232}, "conduction_edge_at_a_fixed_lattice": {"at": "Γ", "slope_at_300_K_meV_per_K": -0.37, "zero_point_shift_meV": -57, "shift_at_300_K_meV": -138}, "frohlich_coupling": {"hole": 1.9, "electron": 0.71}, "frohlich_binding_meV": {"hole": 79, "electron": 30}, "frohlich_mass_m_e": {"hole": 1.5, "electron": 0.22}, "mean_electronic_permittivity": 4.2, "mean_static_permittivity": 6.7, "mean_polar_phonon_meV": 43, "mean_phonon_meV": 24, "rms_displacement_along_one_axis_pm": {"Mg": {"0 K": 6.1, "300 K": 12.8}, "Se": {"0 K": 4.7, "300 K": 12.0}}, "volume_change_in_a_learned_potential_percent": {"0 K": 0.56, "300 K": 0.73}}, "measured": ["Measured: band gap 4.05 eV (zinc blende, 300 K).", "Measured on MgSe (rock-salt, Fm-3m): electronic permittivity 5.95."], "structure": {"cell": {"a": 5.928}, "sites": [["Mg", "4a", 0, 0, 0], ["Se", "4c", 0.25, 0.25, 0.25]], "relaxed_in": "r²SCAN+rVV10", "starting_structure": "a calculated one from the Open Quantum Materials Database"}, "ground_state": {"method": "r²SCAN+rVV10", "program": "our DFT code", "energy_above_hull_meV_per_atom": 24, "band_gap_eV": 3.31, "magnetic_order": "none"}, "notes_on_the_results": {"notes": ["A second learned potential, PET-MAD, gives its own expansion, likewise of a structure that it relaxed, which moves the gap by −22 meV at 0 K and −29 meV at 300 K, with a slope of −0.063 meV/K.", "Halving that mesh moves the shifts at 0 and 300 K by 10 and 7 meV, and the slope by 0.09 meV/K.", "In VASP's runs for the vibrations, the gap between the wave vectors of the ground state's edges is 3.36 eV before any shift.", "The remaining notes are on the crystal's structure and ground state.", "The crystal lies 24 meV per atom above another structure of this formula, a measured one (COD 9008673) in space group Fm-3m."]}, "run_times": {"this_property": ["Our DFT code, r²SCAN single point (2 atoms, 6×6×6 k-mesh): 5 s on 4 vCPUs (AMD EPYC).", "Our DFT code, r²SCAN DFPT permittivity and Born charges with their ground state (2 atoms, 6×6×6 k-mesh, further k-points of its own for the field's response): 4 s on 4 vCPUs (AMD EPYC).", "The learned potential PET-OMAD, relaxation, and quasi-harmonic phonons in supercells (2-atom unit cell): 24 s on 4 vCPUs (Intel Xeon).", "Our DFT code, r²SCAN+rVV10 single point, 7 runs (2 atoms, 9×9×9 k-mesh): 5 to 6 s each on 4 vCPUs (AMD EPYC), summing to 37 s.", "Our DFT code, r²SCAN+rVV10 single point with band energies, 7 runs (2 atoms, 6×6×6 k-mesh, bands at 32 k-points): 4 to 6 s each on 4 vCPUs (AMD EPYC), summing to 36 s.", "The learned potential PET-MAD, relaxation, and quasi-harmonic phonons in supercells (2-atom unit cell): 30 s on 4 vCPUs (Intel Xeon)."]}}